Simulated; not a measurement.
{"formula": "CsGdHgSe3", "space_group": "Cmcm", "property": "formation and cohesive energy", "units": {"formation energy": "eV per atom", "cohesive energy": "eV per atom"}, "notes": ["The measured volume is a single paper's, mostly at room temperature, and other papers' can differ from it by 1 or 2%.", "These energies are for 0 K, without zero-point motion, and without spin–orbit coupling unless their method names it.", "The starting structure is a measured one from the Crystallography Open Database, with 12 atoms in the primitive cell.", "Each ground state has the lowest of a few collinear magnetic orders, which needn't be the real crystal's.", "A method without structure_from relaxed the crystal itself. Its time sums all of its runs on this crystal, with any search of magnetic orders. A method with structure_from starts from that ground state, whose runs its time leaves out, and so does one with relaxed_again_from, which then relaxes the crystal by its own method. Runs on elements and free atoms, which many crystals share, are mostly left out too. Machines differ, so like runs' times can differ severalfold. K-points are counted before symmetry."], "calculated": {"the local density approximation": [{"method": "LDA", "program": "our DFT code", "notes": ["Its PAW files were made for PBE, and in tests two programs' LDA formation energies typically differed by 0.01 eV per atom, and by 0.02 in oxides."], "values": {"formation energy": -1.279}, "volume_above_measured_percent": -7.0, "magnetic_order": "antiferromagnetic", "vCPU_hours": 5.3, "longest_run": "Our DFT code, LDA single point (24 atoms, 60 k-points, spin-polarised): 15 min on 16 vCPUs (Intel Xeon)", "notes_on_the_results": {"notes": ["Its formation energy is from bcc Cs (space group Im-3m), hcp Gd (space group P6_3/mmc, antiferromagnetic in LDA, unlike the real metal), solid Hg (space group R-3m) and trigonal Se (space group P3_121)."]}}], "GGAs": [{"method": "AM05", "program": "VASP 6.6.1", "values": {"formation energy": -1.257}, "volume_above_measured_percent": 1.3, "magnetic_order": "antiferromagnetic", "notes_on_the_results": {"notes": ["Its formation energy is from bcc Cs (space group Im-3m), hcp Gd (space group P6_3/mmc, antiferromagnetic in AM05, unlike the real metal), solid Hg (space group R-3m) and trigonal Se (space group P3_121)."]}}, {"method": "BLYP", "program": "our DFT code", "values": {"formation energy": -1.228}, "volume_above_measured_percent": 14.8, "magnetic_order": "antiferromagnetic", "vCPU_hours": 2.5, "longest_run": "Our DFT code, BLYP single point with band energies (24 atoms, 72 k-points, bands at 54 k-points, spin-polarised): 4.3 min on 16 vCPUs (Intel Xeon)", "notes_on_the_results": {"notes": ["Its formation energy is from bcc Cs (space group Im-3m), hcp Gd (space group P6_3/mmc, antiferromagnetic in BLYP, unlike the real metal), solid Hg (space group R-3m) and trigonal Se (space group P3_121)."]}}, {"method": "PBE", "program": "VASP 6.6.1", "values": {"formation energy": -1.258}, "volume_above_measured_percent": 6.0, "magnetic_order": "antiferromagnetic", "notes_on_the_results": {"notes": ["Its formation energy is from bcc Cs (space group Im-3m), hcp Gd (space group P6_3/mmc, antiferromagnetic in PBE, unlike the real metal), simple cubic Hg (space group Pm-3m, not its usual form) and trigonal Se (space group P3_121)."]}}, {"method": "PBE", "program": "our DFT code", "values": {"formation energy": -1.257}, "volume_above_measured_percent": 5.8, "magnetic_order": "antiferromagnetic", "vCPU_hours": 1.2, "longest_run": "Our DFT code, PBE single point with band energies (24 atoms, 72 k-points, bands at 41 k-points, spin-polarised): 68 s on 16 vCPUs (AMD EPYC)", "notes_on_the_results": {"notes": ["Its formation energy is from bcc Cs (space group Im-3m), hcp Gd (space group P6_3/mmc, antiferromagnetic in PBE, unlike the real metal), bcc Hg (space group Im-3m; PBE puts this form 12 meV per atom lower than α-Hg) and trigonal Se (space group P3_121)."]}}, {"method": "PBEsol", "program": "our DFT code", "values": {"formation energy": -1.266}, "volume_above_measured_percent": -2.0, "magnetic_order": "antiferromagnetic", "vCPU_hours": 1.7, "longest_run": "Our DFT code, PBEsol single point with band energies (24 atoms, 72 k-points, bands at 50 k-points, spin-polarised): 3.7 min on 16 vCPUs (Intel Xeon)", "notes_on_the_results": {"notes": ["Its formation energy is from bcc Cs (space group Im-3m), hcp Gd (space group P6_3/mmc, antiferromagnetic in PBEsol, unlike the real metal), solid Hg (space group R-3m) and trigonal Se (space group P3_121)."]}}, {"method": "PBEsol", "program": "VASP 6.6.1", "values": {"formation energy": -1.264}, "volume_above_measured_percent": -1.9, "magnetic_order": "antiferromagnetic", "notes_on_the_results": {"notes": ["Its formation energy is from bcc Cs (space group Im-3m), hcp Gd (space group P6_3/mmc, antiferromagnetic in PBEsol, unlike the real metal), solid Hg (space group R-3m) and trigonal Se (space group P3_121)."]}}, {"method": "revPBE", "program": "our DFT code", "values": {"formation energy": -1.189}, "volume_above_measured_percent": 11.7, "magnetic_order": "antiferromagnetic", "vCPU_hours": 1.3, "longest_run": "Our DFT code, revPBE single point with band energies (24 atoms, 72 k-points, bands at 54 k-points, spin-polarised): 80 s on 16 vCPUs (AMD EPYC)"}, {"method": "RPBE", "program": "our DFT code", "values": {"formation energy": -1.167}, "volume_above_measured_percent": 13.5, "magnetic_order": "antiferromagnetic", "vCPU_hours": 2.7, "longest_run": "Our DFT code, RPBE single point with band energies (24 atoms, 72 k-points, bands at 54 k-points, spin-polarised): 4.2 min on 16 vCPUs (Intel Xeon)", "notes_on_the_results": {"notes": ["Its formation energy is from bcc Cs (space group Im-3m), ferromagnetic hcp Gd (space group P6_3/mmc), fcc Hg (space group Fm-3m, not its usual form) and trigonal Se (space group P3_121)."]}}], "GGAs with dispersion forces": [{"method": "BEEF-vdW", "program": "VASP 6.6.1", "values": {"formation energy": -1.232}, "volume_above_measured_percent": 8.6, "magnetic_order": "antiferromagnetic", "notes_on_the_results": {"notes": ["Its formation energy is from bcc Cs (space group Im-3m), hcp Gd (space group P6_3/mmc, antiferromagnetic in BEEF-vdW, unlike the real metal), fcc Hg (space group Fm-3m, not its usual form; BEEF-vdW hardly binds mercury, so this is a much expanded insulator, and not the metal) and trigonal Se (space group P3_121)."]}}, {"method": "optB86b-vdW", "program": "VASP 6.6.1", "values": {"formation energy": -1.288}, "volume_above_measured_percent": -0.7, "magnetic_order": "antiferromagnetic", "notes_on_the_results": {"notes": ["Its formation energy is from bcc Cs (space group Im-3m), hcp Gd (space group P6_3/mmc, antiferromagnetic in optB86b-vdW, unlike the real metal), β-Hg (space group I4/mmm; optB86b-vdW puts this form 20 meV per atom lower than α-Hg) and trigonal Se (space group P3_121)."]}}, {"method": "optB88-vdW", "program": "VASP 6.6.1", "values": {"formation energy": -1.304}, "volume_above_measured_percent": 1.2, "magnetic_order": "antiferromagnetic", "notes_on_the_results": {"notes": ["Its formation energy is from bcc Cs (space group Im-3m), hcp Gd (space group P6_3/mmc, antiferromagnetic in optB88-vdW, unlike the real metal), β-Hg (space group I4/mmm; optB88-vdW puts this form 26 meV per atom lower than α-Hg) and trigonal Se (space group P3_121)."]}}, {"method": "PBE+D3", "program": "our DFT code", "values": {"formation energy": -1.26}, "volume_above_measured_percent": -1.1, "magnetic_order": "antiferromagnetic", "vCPU_hours": 0.98, "longest_run": "Our DFT code, PBE+D3 single point with band energies (24 atoms, 72 k-points, bands at 50 k-points, spin-polarised): 51 s on 16 vCPUs (AMD EPYC)", "notes_on_the_results": {"notes": ["Its formation energy is from bcc Cs (space group Im-3m), hcp Gd (space group P6_3/mmc, antiferromagnetic in PBE+D3, unlike the real metal), bcc Hg (space group Im-3m; PBE+D3 puts this form 10 meV per atom lower than α-Hg) and trigonal Se (space group P3_121)."]}}, {"method": "rev-vdW-DF2", "program": "VASP 6.6.1", "values": {"formation energy": -1.274}, "volume_above_measured_percent": -0.1, "magnetic_order": "antiferromagnetic", "notes_on_the_results": {"notes": ["Its formation energy is from bcc Cs (space group Im-3m), hcp Gd (space group P6_3/mmc, antiferromagnetic in rev-vdW-DF2, unlike the real metal), β-Hg (space group I4/mmm; rev-vdW-DF2 puts this form 18 meV per atom lower than α-Hg) and trigonal Se (space group P3_121)."]}}, {"method": "revPBE+D3", "program": "our DFT code", "values": {"formation energy": -1.237}, "volume_above_measured_percent": -1.6, "magnetic_order": "antiferromagnetic", "vCPU_hours": 1.0, "longest_run": "Our DFT code, revPBE+D3 single point with band energies (24 atoms, 72 k-points, bands at 30 k-points, spin-polarised): 53 s on 16 vCPUs (Intel Xeon)", "notes_on_the_results": {"notes": ["Its formation energy is from bcc Cs (space group Im-3m), hcp Gd (space group P6_3/mmc, antiferromagnetic in revPBE+D3, unlike the real metal), bcc Hg (space group Im-3m; revPBE+D3 puts this form 12 meV per atom lower than α-Hg) and trigonal Se (space group P3_121)."]}}, {"method": "rVV10", "program": "VASP 6.6.1", "values": {"formation energy": -1.236}, "volume_above_measured_percent": 2.6, "magnetic_order": "antiferromagnetic", "notes_on_the_results": {"notes": ["Its formation energy is from bcc Cs (space group Im-3m), hcp Gd (space group P6_3/mmc, antiferromagnetic in rVV10, unlike the real metal), bcc Hg (space group Im-3m; rVV10 puts this form 18 meV per atom lower than α-Hg) and trigonal Se (space group P3_121)."]}}, {"method": "vdW-DF-cx", "program": "VASP 6.6.1", "values": {"formation energy": -1.282}, "volume_above_measured_percent": -2.0, "magnetic_order": "antiferromagnetic", "notes_on_the_results": {"notes": ["Its formation energy is from bcc Cs (space group Im-3m), hcp Gd (space group P6_3/mmc, antiferromagnetic in vdW-DF-cx, unlike the real metal), β-Hg (space group I4/mmm; vdW-DF-cx puts this form 13 meV per atom lower than α-Hg) and trigonal Se (space group P3_121)."]}}, {"method": "vdW-DF2", "program": "VASP 6.6.1", "values": {"formation energy": -1.234}, "volume_above_measured_percent": 12.4, "magnetic_order": "antiferromagnetic", "notes_on_the_results": {"notes": ["Its formation energy is from bcc Cs (space group Im-3m), hcp Gd (space group P6_3/mmc, antiferromagnetic in vdW-DF2, unlike the real metal), fcc Hg (space group Fm-3m, not its usual form) and trigonal Se (space group P3_121)."]}}, {"method": "vdW-DF3-opt2", "program": "VASP 6.6.1", "values": {"formation energy": -1.272}, "volume_above_measured_percent": -1.1, "magnetic_order": "ferromagnetic, undecided", "notes_on_the_results": {"notes": ["Its formation energy is from bcc Cs (space group Im-3m), hcp Gd (space group P6_3/mmc, antiferromagnetic in vdW-DF3-opt2, unlike the real metal), bcc Hg (space group Im-3m; vdW-DF3-opt2 puts this form 17 meV per atom lower than α-Hg) and trigonal Se (space group P3_121)."]}}], "meta-GGAs": [{"method": "LAK", "program": "VASP 6.6.1", "values": {"formation energy": -1.311}, "volume_above_measured_percent": 6.7, "magnetic_order": "antiferromagnetic", "notes_on_the_results": {"notes": ["Its formation energy is from bcc Cs (space group Im-3m), ferromagnetic hcp Gd (space group P6_3/mmc), fcc Hg (space group Fm-3m, not its usual form) and trigonal Se (space group P3_121)."]}}, {"method": "r²SCAN", "program": "our DFT code", "values": {"formation energy": -1.445, "cohesive energy": 3.57}, "volume_above_measured_percent": 3.0, "magnetic_order": "antiferromagnetic", "vCPU_hours": 1.1, "longest_run": "Our DFT code, r²SCAN single point with band energies (24 atoms, 72 k-points, bands at 62 k-points, spin-polarised): 85 s on 16 vCPUs (AMD EPYC)"}, {"method": "r²SCAN", "program": "VASP 6.6.1", "values": {"formation energy": -1.446, "cohesive energy": 3.57}, "volume_above_measured_percent": 2.8, "magnetic_order": "antiferromagnetic"}, {"method": "r²SCAN", "program": "ABINIT 10.8.3", "values": {"formation energy": -1.432}, "volume_above_measured_percent": 3.3, "magnetic_order": "ferromagnetic, undecided"}, {"method": "r²SCAN+D3", "program": "our DFT code", "values": {"formation energy": -1.45}, "volume_above_measured_percent": -0.3, "magnetic_order": "antiferromagnetic", "vCPU_hours": 1.4, "longest_run": "Our DFT code, r²SCAN+D3 relaxation (12 atoms, 24 k-points, spin-polarised, 7 steps): 65 s on 16 vCPUs (Intel Xeon)"}, {"method": "r²SCAN+D4", "program": "our DFT code", "values": {"formation energy": -1.439}, "volume_above_measured_percent": 1.0, "magnetic_order": "antiferromagnetic", "vCPU_hours": 1.3, "longest_run": "Our DFT code, r²SCAN+D4 single point with band energies (24 atoms, 72 k-points, bands at 62 k-points, spin-polarised): 59 s on 16 vCPUs (AMD EPYC)"}, {"method": "r²SCAN+rVV10", "program": "our DFT code", "values": {"formation energy": -1.45, "cohesive energy": 3.77}, "volume_above_measured_percent": -0.7, "magnetic_order": "antiferromagnetic", "vCPU_hours": 1.0, "longest_run": "Our DFT code, r²SCAN+rVV10 single point with band energies (24 atoms, 72 k-points, bands at 50 k-points, spin-polarised): 52 s on 16 vCPUs (AMD EPYC)"}, {"method": "r²SCAN+rVV10, corrected for spin–orbit coupling", "program": "our DFT code", "structure_from": "r²SCAN+rVV10", "spin_orbit_shift_from": {"formation energy": "r²SCAN+rVV10+SOC in our DFT code"}, "values": {"formation energy": -1.458}, "vCPU_hours": 2.6, "longest_run": "Our DFT code, r²SCAN+rVV10+SOC single point with band energies (24 atoms, 8 k-points, bands at 12 k-points): 9.6 min on 16 vCPUs (AMD EPYC)"}, {"method": "r²SCAN, corrected for spin–orbit coupling", "program": "our DFT code", "structure_from": "r²SCAN", "spin_orbit_shift_from": {"formation energy": "r²SCAN+SOC in our DFT code"}, "values": {"formation energy": -1.453}, "vCPU_hours": 2.2, "longest_run": "Our DFT code, r²SCAN+SOC single point with band energies (24 atoms, 8 k-points, bands at 11 k-points): 8.4 min on 16 vCPUs (AMD EPYC)"}], "hybrid functionals": [{"method": "B3LYP", "program": "our DFT code", "values": {"formation energy": -1.391}, "volume_above_measured_percent": 11.1, "magnetic_order": "antiferromagnetic", "vCPU_hours": 12, "longest_run": "Our DFT code, B3LYP single point (24 atoms, 8 k-points, spin-polarised): 7.2 min on 32 vCPUs (Intel Xeon)"}, {"method": "HSE06", "program": "our DFT code", "values": {"formation energy": -1.406}, "volume_above_measured_percent": 4.2, "magnetic_order": "antiferromagnetic", "vCPU_hours": 9.6, "longest_run": "Our DFT code, HSE06 single point (24 atoms, 8 k-points, spin-polarised): 5.1 min on 32 vCPUs (AMD EPYC)"}, {"method": "HSE06+D3", "program": "our DFT code", "values": {"formation energy": -1.446}, "volume_above_measured_percent": -5.0, "magnetic_order": "antiferromagnetic, undecided", "vCPU_hours": 9.3, "longest_run": "Our DFT code, HSE06+D3 single point (24 atoms, 8 k-points, spin-polarised): 6.0 min on 32 vCPUs (Intel Xeon)"}, {"method": "HSEsol", "program": "our DFT code", "values": {"formation energy": -1.427}, "volume_above_measured_percent": -1.2, "magnetic_order": "antiferromagnetic", "vCPU_hours": 51, "longest_run": "Our DFT code, HSEsol relaxation (24 atoms, 8 k-points, spin-polarised, 6 steps): 31 min on 32 vCPUs (Intel Xeon)"}, {"method": "PBE0", "program": "our DFT code", "values": {"formation energy": -1.421}, "volume_above_measured_percent": 3.9, "magnetic_order": "antiferromagnetic, undecided", "vCPU_hours": 11, "longest_run": "Our DFT code, PBE0 single point (24 atoms, 8 k-points, spin-polarised): 7.2 min on 32 vCPUs (Intel Xeon)"}, {"method": "r²SCAN0", "program": "our DFT code", "values": {"formation energy": -1.536}, "volume_above_measured_percent": 2.5, "magnetic_order": "antiferromagnetic", "vCPU_hours": 13, "longest_run": "Our DFT code, r²SCAN0 single point (24 atoms, 8 k-points, spin-polarised): 9.5 min on 32 vCPUs (Intel Xeon)", "notes_on_the_results": {"notes": ["Its formation energy is from bcc Cs (space group Im-3m), hcp Gd (space group P6_3/mmc, antiferromagnetic in the lowest state that our search found in r²SCAN0, unlike the real metal), bcc Hg (space group Im-3m; r²SCAN0 puts this form 18 meV per atom lower than α-Hg) and trigonal Se (space group P3_121)."]}}, {"method": "r²SCANh", "program": "our DFT code", "values": {"formation energy": -1.481}, "volume_above_measured_percent": 2.7, "magnetic_order": "antiferromagnetic", "vCPU_hours": 13, "longest_run": "Our DFT code, r²SCANh single point (24 atoms, 8 k-points, spin-polarised): 13 min on 32 vCPUs (Intel Xeon)"}, {"method": "HSE06, corrected for spin–orbit coupling", "program": "our DFT code", "structure_from": "HSE06", "spin_orbit_shift_from": {"formation energy": "r²SCAN+SOC in our DFT code"}, "values": {"formation energy": -1.415}, "vCPU_hours": 2.0, "longest_run": "Our DFT code, r²SCAN+SOC single point with band energies (24 atoms, 8 k-points, bands at 11 k-points): 7.4 min on 16 vCPUs (AMD EPYC)"}]}, "without_a_value": [{"methods": ["SCAN in VASP"], "why": "Our set-up doesn't run it."}, {"methods": ["revTPSS in VASP"], "why": "Our set-up doesn't run it."}, {"methods": ["MS2 in VASP"], "why": "Our set-up doesn't run it."}, {"methods": ["r²SCAN-L in VASP"], "why": "Our set-up doesn't run it."}, {"methods": ["OFR2 in VASP"], "why": "Our set-up doesn't run it."}]}